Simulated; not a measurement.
{"formula": "BaW2TeO9", "space_group": "P2_1", "property": "point defect", "of": {"defect": "O vacancy", "site": ["O", "2a", 0.2074, 0.6779, 0.0564]}, "method": {"name": "DD-RSH-CAM supercell at one k-point, with the atoms held where r²SCAN left them after a search in PBEsol, and corrected for its size", "program": "VASP 6.6.1, with our DFT code for the band gap and the permittivities, and pydefect 0.10.1 for the correction", "known_error": "Seven anion vacancies' levels were 0.2 eV from measured ones on average."}, "notes": ["The remaining notes are on the crystal's structure and ground state.", "A real form can lie above another if it is made at high pressure or temperature. DFT can also misrank two forms, as r²SCAN puts rutile above anatase, and hcp Co above bcc.", "In a wide-gap oxide of Ti, V, Nb, Ta, Mo or W, the gap in r²SCAN is typically 0 to 15% below the measured edge of absorption, by our tests."], "caution": "Some of these results are doubtful; see the notes after them.", "structure": {"cell": {"a": 5.518, "b": 7.471, "c": 8.914, "beta": 90.38}, "sites": [["Ba", "2a", 0.2339, 0, 0.4372], ["W", "2a", 0.2797, 0.5201, 0.2638], ["W", "2a", 0.2777, 0.6985, 0.8243], ["Te", "2a", 0.1231, 0.2588, 0.9134], ["O", "2a", 0.0117, 0.144, 0.7037], ["O", "2a", 0.0399, 0.4813, 0.8289], ["O", "2a", 0.0494, 0.3413, 0.1254], ["O", "2a", 0.2074, 0.6779, 0.0564], ["O", "2a", 0.2123, 0.7195, 0.6314], ["O", "2a", 0.2692, 0.3719, 0.416], ["O", "2a", 0.4668, 0.9047, 0.8562], ["O", "2a", 0.4826, 0.0463, 0.1712], ["O", "2a", 0.478, 0.6844, 0.3334]], "relaxed_in": "r²SCAN", "starting_structure": "a measured one from the Crystallography Open Database"}, "values": {"host_band_gap_eV": 5.77, "stable_charges": null, "transition_levels": [{"charges": "+2/+1", "above_valence_band_eV": 3.92, "below_conduction_band_eV": 1.85}, {"charges": "+1/0", "above_valence_band_eV": 4.42, "below_conduction_band_eV": 1.35}, {"charges": "0/-1", "above_valence_band_eV": 4.73, "below_conduction_band_eV": 1.04}, {"charges": "-1/-2", "above_valence_band_eV": null, "below_conduction_band_eV": null}]}, "ground_state": {"method": "r²SCAN", "program": "our DFT code", "energy_above_hull_meV_per_atom": 8, "magnetic_order": "none"}, "notes_on_the_results": {"notes": ["Charges from +2 to −2 were calculated, in a supercell of 104 atoms whose images lie 11.6 Å apart. There, at one mean-value k-point, away from Γ, VASP relaxed 14 defect structures with PBEsol, and then, with r²SCAN, the best at each charge that the defect held. A relaxation stops, often at its first step in the second functional, once it is predicted to gain under 4 meV more in the first or 8 meV in the second, and that gain is counted. One that runs out of steps may have up to 50 meV left. The size correction (after Kumagai and Oba) uses a static permittivity of 13 to 23 by axis. Of three sites it is on the one that is lowest at a charge of +2, by 0.99 and 1.21 eV in PBEsol. Its other charges were started only there, and on another site its levels may differ. Of the nine sites that O has, only three were calculated.", "VASP then ran DD-RSH-CAM on six of the defect's structures and on the perfect cell, with the atoms held. Those are the states that were stable in r²SCAN or might become so, and the hybrid hasn't tested any other charge. The valence-band top is the perfect cell's highest level, moved by r²SCAN's step from its k-point to the true top, and the gap of 5.8 eV is DD-RSH-CAM's by our DFT code. These values leave out spin–orbit coupling, which narrows the ground state's gap by 0.08 eV. DD-RSH-CAM's share of exact exchange falls from 100% at short range to 24% at long range, which is the inverse of the crystal's electronic permittivity, and is half way between at 0.3 Å. Where a band edge is made of d levels whose shell isn't full, DD-RSH-CAM's gap can be far too wide: by 1 to 3 eV in the monoxides from MnO to NiO (Liu et al., 2020, J. Phys.: Condens. Matter 32, 015502). In our tests it is 0.7 eV too wide in TiO₂, whose shell is empty, and in LiCoO₂, whose cobalt has no moment, it is 6.5 eV where HSE06 gives 4.2.", "The study in r²SCAN has these doubts. At a charge of −2, but for the move of the conduction-band bottom to HSE06's, electrons are bound hardly more deeply than in the perfect crystal, if at all, and may lie on the host. So that charge isn't counted. A separate search, for the crystal's neutral vacancies, which our DFT code relaxed from a learned potential's guesses, found this defect lower, with a formation energy at the valence-band top of 1.60 eV at a charge of 0, though perhaps on another site. So a stable charge or a level may be missing or wrong here. Whether a charge more negative than 0 is stable isn't known, since that turns on an energy that this method can't give. The hybrid ran only on its structures, so a level beside a charge of −2 isn't settled here either.", "As the Fermi level rises through the gap, the defect's charge seems to go from +2 to +1, then 0, then −1, then −2. (+2/+1) lies 3.92 eV above the valence-band top and 1.85 eV below the conduction-band bottom. (+1/0) lies 4.42 eV above the valence-band top and 1.35 eV below the conduction-band bottom. (0/−1) lies 4.73 eV above the valence-band top and 1.04 eV below the conduction-band bottom. (−1/−2) isn't settled, and came out 4.76 eV above the valence-band top and 1.01 eV below the conduction-band bottom.", "Counting from the valence-band top, the study from r²SCAN's energies, in HSE06's gap of 4.6 eV, has (+2/0) at 3.28 eV; (0/−2) at 3.95 eV. That puts (+2/0) 1.33 eV and (0/−2) 0.66 eV below HSE06's conduction-band bottom. Not all of that study's levels are settled.", "At a charge of +2, one O atom nearby moves 2.3 Å, into the empty site (so that the vacancy is then on that atom's site), and then has 2 W at 1.82 to 2.08 Å. At a charge of +1, with one unpaired electron and 73% of the atoms' spin on one W, one O atom nearby moves 2.3 Å, into the empty site (so that the vacancy is then on that atom's site), and then has 2 W at 1.82 to 2.07 Å. At a charge of 0, its nearest Te (at first 1.94 Å away) moves about 0.2 Å inwards, and its 2 nearest W (at first 2.11 to 2.23 Å away) move about 0.1 Å outwards. At a charge of −1, with one unpaired electron and 68% of the atoms' spin on one W, its nearest Te (at first 1.94 Å away) moves about 0.25 Å inwards, and its 2 nearest W (at first 2.11 to 2.23 Å away) move about 0.1 Å outwards. At a charge of −2, its nearest Te (at first 1.94 Å away) moves about 0.3 Å inwards, and its 2 nearest W (at first 2.11 to 2.23 Å away) move by up to 0.3 Å outwards.", "At a charge of +2, DD-RSH-CAM leaves a force of 1.6 eV/Å, net of any in the perfect cell, on an atom, so that state might gain up to some tenths of an eV by relaxing.", "At a charge of +2 and +1 the vacancy has moved from the site that is named to a neighbouring one, which may be of another kind. Only the nearest neighbours are listed, so longer bonds may be left out.", "In the study in r²SCAN, the last electron at a charge of −1 is bound hardly more deeply, if at all, than one that traps itself in the perfect crystal, which gains 0.67 eV with its self-interaction avoided. So it may belong or pass to the host, and that charge may not be stable.", "The remaining notes are on the crystal's structure and ground state.", "The crystal lies 8 meV per atom above another structure of this formula, in space group Pnma."]}, "run_times": {"this_property": ["Our DFT code, r²SCAN DFPT permittivity and Born charges with their ground state (26 atoms, 24 k-points, further k-points of its own for the field's response): 21 s on 16 vCPUs (AMD EPYC).", "Our DFT code, RPA@r²SCAN dielectric matrix at one q-point with its ground state (26 atoms, 2 k-points, 1,533 empty bands, 150 eV screening cutoff): 52 s on 16 vCPUs (AMD EPYC).", "Our DFT code, DD-RSH-CAM single point (26 atoms, 16 k-points): 2.1 min on 16 vCPUs (AMD EPYC).", "Our DFT code, DD-RSH-CAM's screened stand-in single point with band energies (26 atoms, 16 k-points, bands at 5 k-points): 3.6 min on 16 vCPUs (AMD EPYC).", "Our DFT code, HSE06 single point with band energies (26 atoms, 16 k-points, bands at 5 k-points): 3.2 min on 16 vCPUs (AMD EPYC).", "Our DFT code, r²SCAN single point with band energies (26 atoms, 48 k-points, bands at 4 k-points): 15 s on 16 vCPUs (AMD EPYC).", "Our DFT code, r²SCAN DFPT Γ-point phonons, permittivity and Born charges with their ground state (26 atoms, 24 k-points, further k-points of its own for the field's response): 88 s on 16 vCPUs (AMD EPYC).", "pydefect, finite-size charge corrections, 24 runs: 2 to 4 s each on 4 vCPUs, summing to 61 s.", "Its runs, timed or not, include those on the perfect crystal, and the semilocal search for the defect's structures."]}}